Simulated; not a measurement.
{"formula": "GaTaO4", "space_group": "P2/c", "property": "Seebeck coefficient against doping and temperature", "of": {"carriers": "electrons"}, "method": {"name": "Boltzmann equation at a constant relaxation time, on r²SCAN's bands with spin–orbit coupling", "program": "The DFT code and BoltzTraP2 26.3.1", "known_error": "In our only tests with gaps over 1 eV in r²SCAN, on three oxides and TiCoSb, whose gaps reach 2.2 eV, it fell short of all 14 measured coefficients, typically by a third."}, "notes": ["BoltzTraP2 interpolated the bands from 476 k-points that symmetry leaves distinct, and misses further points near the edges by about 2 meV.", "Each mass is that of one parabolic band with as many electrons and the same conductivity or Seebeck coefficient.", "The values without an axis are for grains of all orientations side by side. In so low a symmetry the axes are the conductivity's principal ones, which are found anew at each doping and temperature.", "While one sign of carrier conducts, the coefficient depends on how the relaxation time changes with energy, and not on its length. The second set of values has scattering in proportion to the density of states, which in doped crystals missed measurements by more, nearly always falling short, and sometimes had the wrong sign.", "Doping only moves the Fermi level in the static crystal's bands, which is crude at 10²¹ per cm³. Phonon drag and polarons are left out, and whether the crystal can be so doped or so heated isn't calculated.", "The remaining notes are on the crystal's structure and ground state.", "In a wide-gap oxide of Ti, V, Nb, Ta, Mo or W, the gap in r²SCAN is typically 0 to 15% below the measured edge of absorption, by our tests."], "values": {"net_doping_per_cm3": [1e+18, 1e+19, 1e+20, 1e+21], "seebeck_coefficient_microvolt_per_K": {"300 K": [-568, -372, -189, -86], "600 K": [-691, -494, -302, -141], "900 K": [-754, -556, -360, -176]}, "seebeck_coefficient_with_scattering_by_density_of_states_microvolt_per_K": {"300 K": [-500, -304, -122, -36], "600 K": [-602, -404, -214, -81], "900 K": [-671, -473, -279, -116]}, "seebeck_coefficient_by_axis_microvolt_per_K": {"best conducting": {"300 K": [-570, -374, -191, -93], "600 K": [-698, -500, -308, -146], "900 K": [-758, -560, -364, -179]}, "second": {"300 K": [-562, -365, -181, -66], "600 K": [-669, -471, -278, -150], "900 K": [-767, -569, -373, -191]}, "third": {"300 K": [-571, -374, -193, -90], "600 K": [-700, -502, -310, -116], "900 K": [-727, -529, -333, -152]}}, "conductivity_over_relaxation_time_1e18_per_ohm_m_s": {"300 K": [0.027, 0.27, 2.6, 21], "600 K": [0.023, 0.23, 2.2, 20], "900 K": [0.02, 0.2, 2.0, 19]}, "conductivity_over_relaxation_time_by_axis_1e18_per_ohm_m_s": {"best conducting": {"300 K": [0.043, 0.43, 4.2, 35], "600 K": [0.038, 0.38, 3.8, 35], "900 K": [0.035, 0.35, 3.4, 32]}, "second": {"300 K": [0.021, 0.21, 2.0, 14], "600 K": [0.016, 0.16, 1.6, 13], "900 K": [0.013, 0.13, 1.3, 13]}, "third": {"300 K": [0.016, 0.16, 1.6, 14], "600 K": [0.014, 0.14, 1.4, 12], "900 K": [0.013, 0.13, 1.2, 10]}}, "fermi_level_above_the_conduction_band_bottom_eV": {"300 K": [-0.1, -0.04, 0.03, 0.15], "600 K": [-0.27, -0.16, -0.03, 0.13], "900 K": [-0.48, -0.3, -0.11, 0.1]}, "conductivity_mass_in_electron_masses": {"300 K": [1.0, 1.1, 1.1, 1.4], "600 K": [1.2, 1.2, 1.3, 1.4], "900 K": [1.4, 1.4, 1.4, 1.5]}, "seebeck_mass_in_electron_masses": {"300 K": [1.8, 1.8, 1.9, 3.0], "600 K": [2.3, 2.3, 2.4, 2.8], "900 K": [2.5, 2.5, 2.5, 2.6]}, "highest_power_factor_over_relaxation_time_1e10_W_per_m_K2_s": {"300 K": 16, "600 K": 40, "900 K": 58}, "doping_at_that_power_factor_per_cm3": {"300 K": 1e+21, "600 K": 1e+21, "900 K": 1e+21}, "seebeck_coefficient_at_that_power_factor_microvolt_per_K": {"300 K": -86, "600 K": -141, "900 K": -176}, "with_a_coefficient_of_at_least_100_microvolt_per_K": {"highest_power_factor_over_relaxation_time_1e10_W_per_m_K2_s": {"300 K": 14}, "doping_at_that_power_factor_per_cm3": {"300 K": 7e+20}, "seebeck_coefficient_at_that_power_factor_microvolt_per_K": {"300 K": -100}}, "gap_of_these_bands_eV": 4.08}, "structure": {"cell": {"a": 4.595, "b": 5.574, "c": 4.966, "beta": 90.53}, "sites": [["Ga", "2e", 0, 0.1617, 0.25], ["Ta", "2f", 0.5, 0.6797, 0.25], ["O", "4g", 0.229, 0.1139, 0.9207], ["O", "4g", 0.2718, 0.386, 0.4194]], "relaxed_in": "r²SCAN", "starting_structure": "a calculated one from the Materials Cloud three-dimensional crystals database, as copied in the data set Massive Atomic Diversity"}, "ground_state": {"method": "r²SCAN", "program": "dft", "energy_above_hull_meV_per_atom": 0, "magnetic_order": "none"}, "notes_on_the_results": {"notes": ["The bands have a gap of 4.08 eV, against a gap of 4.09 eV without spin–orbit coupling.", "Within 0.3 eV of their bottom, the conduction bands have minima at a point near k = (0.12, 0, −0.46) (2 valleys) and at a point near k = (0.29, 0.5, 0.33) (2 valleys, 0.11 eV higher). Here k is in the reciprocal axes of the conventional cell. Valleys with a barrier of under 15 meV between them count as one.", "The highest power factor is sought among the dopings of 10¹⁷ to 10²¹ per cm³ that give the coefficient the carriers' own sign, and leave the Fermi level within 0.5 eV of the gap. At 300, 600 and 900 K it is still rising at one of those limits. At 300 K its coefficient is under 100 μV/K in size, so the carriers' own conduction of heat would leave a poor thermoelectric."]}, "run_times": {"this_property": ["r²SCAN+SOC single point with band energies, 3 runs (12 atoms, 72 k-points): from 30 s (bands at 123 k-points) to 62 s (bands at 300 k-points) on 16 vCPUs (AMD EPYC), summing to 2.3 min.", "BoltzTraP2, band interpolation and Boltzmann transport (12 atoms, 12 bands, 476 irreducible k-points): 9 s on 4 vCPUs (Intel Xeon).", "BoltzTraP2, band interpolation and search for valleys (12 atoms, 12 bands, 476 irreducible k-points): 5 s on 4 vCPUs (Intel Xeon).", "Together these used 38 vCPU-minutes."]}}